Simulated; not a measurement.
{"formula": "Sm3Cu3Sb4", "space_group": "I-43d", "property": "lattice thermal conductivity", "of": {"temperature_K": 300}, "method": {"name": "the phonons' Boltzmann equation with three-phonon, four-phonon and isotope scattering, and wave-like tunnelling between branches, on forces from r²SCAN", "program": "Our DFT code, phono3py 4.13 and FourPhonon 1.3, with our own scripts for the force constants and the isotopes' scattering", "known_error": "In our test of r²SCAN near 300 K on 44 crystals that are bonded in three dimensions, it lay typically 13% above single crystals' measured values and 50% above polycrystals', and one in ten was off by a factor of 2. Our tests used an earlier version of our scripts."}, "notes": ["The crystal is taken as perfectly ordered, and any mixing of its elements on one kind of site, as in a solid solution, would usually lower the conductivity, and greatly if their masses differ widely.", "The conductivity is a mean over directions, for the perfect lattice as it is at 0 K, whether or not that survives to this temperature.", "The force constants were fitted to the forces in 50 randomly displaced supercells, with Born charges found by perturbation theory in our DFT code with r²SCAN.", "The strongest bonds set the cubic forces' share, which says little of a loosely held atom.", "The carriers' medians are weighted by the heat that each mode carries, and that of the free path needn't be the product of the other two. These medians follow whichever modes still carry the heat, so more scattering can raise them.", "Branches are counted from the lowest at each wavevector.", "The phonons' mesh has 343 wavevectors, and a listed mode's share of the heat is that of all its equivalent wavevectors together. The modes nearest Γ also stand for the longer waves that the mesh misses, so their shares, and those of the lowest frequencies, depend on the mesh.", "Tunnelling between branches is in the conductivity, and is left out of the shares of the heat and of the medians.", "The 4f levels of Sm, which scatter phonons and hold heat in a real crystal, are left out.", "Wavevectors q are in the reciprocal axes of the conventional cell.", "Our tests of these vibrations against measurement had no crystal with a partly filled 4f shell in the core.", "The values leave out spin–orbit coupling.", "The remaining notes are on the crystal's structure and ground state.", "Sm is calculated as trivalent, with its 4f electrons held in the core, so their moment and levels are left out. Its PAW file is pslibrary's, regenerated with an added f projector that was set by agreement with VASP.", "Sm's empty 4f level may really lie below the conduction band, and narrow the gap.", "With spin–orbit coupling a gap in r²SCAN is usually too narrow, so it needn't be nearer the real one than the gap without.", "The ground state's values with spin–orbit coupling are our DFT code's without it, plus the changes that VASP finds in r²SCAN, since our DFT code can't add it with our PAW files that hold 4f electrons in the core."], "caution": "The crystal's structure or ground state is in some doubt; see the notes after the results.", "structure": {"cell": {"a": 9.663}, "sites": [["Sm", "12a", 0.375, 0, 0.25], ["Cu", "12b", 0.875, 0, 0.25], ["Sb", "16c", 0.0786, 0.0786, 0.0786]], "relaxed_in": "r²SCAN", "starting_structure": "a calculated one from the Materials Project"}, "values": {"conductivity_W_per_m_K": 2.4, "isotopically_pure_conductivity_W_per_m_K": 2.5, "conductivity_in_100_nm_grains_W_per_m_K": 1.7, "frequency_below_which_heat_is_carried_in_100_nm_grains_cm-1": {"50%": 50, "90%": 127}, "percent_of_heat_by_the_lowest_three_branches_in_100_nm_grains": 64, "lattice_thermal_diffusivity_mm2_per_s": 1.4, "isochoric_heat_capacity_MJ_per_m3_K": 1.78, "heat_carriers": {"median_free_path_nm": null, "median_speed_km_per_s": 2.3, "median_lifetime_ps": null, "percent_of_heat_capacity_that_carries_half_the_heat": null}, "frequency_below_which_heat_is_carried_cm-1": {"50%": 41, "90%": 116}, "percent_of_heat_by_frequency_cm-1": {"0 to 20": 17, "20 to 40": 30, "40 to 60": 25, "60 to 80": 8, "80 to 100": 5, "100 to 120": 6, "120 to 140": 7, "over 140": 2}, "percent_of_heat_by_branch": {"1": 25, "2": 21, "3": 29, "4": 2, "5": 1, "6": 1, "7 to 60": 22}, "modes_that_carry_the_most_heat": [{"branch": 3, "at": "q = (1/7, 1/7, 0)", "equivalent_wavevectors": 12, "frequency_cm-1": 30, "speed_km_per_s": 4.1, "lifetime_ps": null, "percent_of_heat": null}, {"branch": 1, "at": "q = (1/7, 1/7, 0)", "equivalent_wavevectors": 12, "frequency_cm-1": 18, "speed_km_per_s": 2.5, "lifetime_ps": null, "percent_of_heat": null}, {"branch": 3, "at": "q = (2/7, 1/7, 1/7)", "equivalent_wavevectors": 24, "frequency_cm-1": 50, "speed_km_per_s": 3.8, "lifetime_ps": null, "percent_of_heat": null}, {"branch": 2, "at": "q = (1/7, 1/7, 0)", "equivalent_wavevectors": 12, "frequency_cm-1": 18, "speed_km_per_s": 2.5, "lifetime_ps": null, "percent_of_heat": null}, {"branch": 2, "at": "q = (2/7, 1/7, 1/7)", "equivalent_wavevectors": 24, "frequency_cm-1": 30, "speed_km_per_s": 2.3, "lifetime_ps": null, "percent_of_heat": null}, {"branch": 1, "at": "q = (2/7, 1/7, 1/7)", "equivalent_wavevectors": 24, "frequency_cm-1": 30, "speed_km_per_s": 2.3, "lifetime_ps": null, "percent_of_heat": null}, {"branch": 3, "at": "q = (2/7, 0, 0)", "equivalent_wavevectors": 6, "frequency_cm-1": 41, "speed_km_per_s": 4.0, "lifetime_ps": null, "percent_of_heat": null}, {"branch": 3, "at": "q = (3/7, 1/7, 0)", "equivalent_wavevectors": 24, "frequency_cm-1": 62, "speed_km_per_s": 3.0, "lifetime_ps": null, "percent_of_heat": null}], "heat_capacity_weighted_anharmonic_linewidth_percent_of_frequency": 1.1, "cubic_forces_at_classical_thermal_displacements_percent_of_harmonic": 17, "four_phonon_percent_of_heat_carrying_phonons_scattering": 5, "tunnelling_percent_of_conductivity": 9}, "ground_state": {"method": "r²SCAN", "program": "our DFT code", "energy_above_hull_meV_per_atom": 0, "magnetic_order_without_4f_moments": "none"}, "notes_on_the_results": {"notes": ["The isotopes' scattering is by Tamura's formula, with each atom's density of modes from our own sum over 16,666 wavevectors, in place of phono3py's widths. The Boltzmann equation's time includes two further solutions that were made as checks.", "The conductivity may not be converged, since the mesh of phonons has only 343 wavevectors.", "In a piezoelectric crystal single modes' lifetimes are sensitive to the dynamical quadrupoles, which are left out. So the listed modes have no lifetimes or shares of the heat, and only the speed is given for the carriers.", "The conductivity would be 5% higher without four-phonon scattering, and unchanged in the relaxation-time approximation.", "Our own correction for the longest sound waves, which phono3py's mesh samples poorly, gives 15% of the conductivity.", "The grains' walls are taken to scatter every phonon. The conductivity in grains includes 0.22 W/(m K) of tunnelling, which was calculated again with the walls' scattering added to the modes' widths.", "Tunnelling isn't calculated again for the mean values without four-phonon scattering and with one isotope of each element, but is held at 0.22 W/(m K).", "By the fitted force constants, the lowest optical mode at Γ is 68 cm⁻¹, with 74% of its kinetic energy on Sm and 18% on Sb; and the lowest mode of the waves that double the cell, at N, is 54 cm⁻¹, moving the atoms mostly across the wavevector, with 51% of its kinetic energy on Sm, 32% on Sb and 16% on Cu. A mode can be low because its atoms are heavy, so these shares needn't show which atom is held most loosely.", "A separate calculation of its harmonic spectrum, by frozen waves, found no imaginary mode at its own wavevectors.", "The remaining notes are on the crystal's structure and ground state.", "The ground state's band edges weren't searched for again with spin–orbit coupling, so its gap with that may be too wide.", "Without spin–orbit coupling, a narrow gap in r²SCAN of a compound of Sb, Te, Hg or Tl can be too wide as well as too narrow."]}, "run_times": {"this_property": ["Drawing of randomly displaced supercells: 1 s on 4 vCPUs (AMD EPYC).", "Our DFT code, r²SCAN single point, 54 runs: from 24 s (60 atoms, 12 k-points) to 12 min (100 atoms, 36 k-points) on 16 vCPUs, summing to 1.8 h.", "Our DFT code, r²SCAN DFPT permittivity and Born charges with their ground state (20 atoms, 5×5×5 k-mesh, 10×10×10 k-mesh for the field's response in a reduced basis): 4.9 min on 16 vCPUs (AMD EPYC).", "phono3py and FourPhonon, phonon Boltzmann transport with three-phonon scattering and randomly sampled four-phonon processes, after a fit of force constants to given forces (20 atoms, 343 three-phonon q-points): 2.1 min on 16 vCPUs (AMD EPYC).", "Together these used 31 vCPU-hours."]}}